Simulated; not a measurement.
{"formula": "Zr3Ru2Zn", "space_group": "P4/mmm", "property": "optical response and colour of a metal", "method": {"name": "r²SCAN", "program": "dft", "known_error": "In our tests on 21 metals, its reflectance near 633 nm missed the measured one by 4 percentage points in the median, but by 19 to 28 in copper, TiN and AuAl₂, and in an earlier test by 38 in VN."}, "notes": ["The spectrum is that of independent particles, without local fields or spin–orbit coupling. The free electrons' damping isn't calculated, but taken as 0.1 eV. The transitions between bands are smeared by 0.1 eV, and their lifetimes, which would smooth peaks and dips, are left out.", "A reflectance is a flat surface's at normal incidence, and the colour is that of its mirror reflection in daylight. They and ε are means over polarisations. The film is free-standing and has that mean ε, and the sunlight is AM1.5G. The sphere is far smaller than the wavelength, and a value for a range is a mean over photon energy. The dip is the lowest clear local minimum from 390 to 750 nm, and its place is only rough.", "The lowest plasmon is taken as the first energy at which ε₁ rises through zero with an ε₂ under 2, or under 5 if that zero is sharp. The strongest peak of energy loss can lie far higher. Over 8 eV ε₁ often grazes zero, so the plasmon can be many eV wide, and another zero could have counted. Its energy hasn't been tested against measurement."], "structure": {"cell": {"a": 3.278, "c": 9.856}, "sites": [["Zr", "1a", 0, 0, 0], ["Zr", "2g", 0, 0, 0.328], ["Ru", "2h", 0.5, 0.5, 0.1652], ["Zn", "1d", 0.5, 0.5, 0.5]], "relaxed_in": "r²SCAN", "starting_structure": "a calculated one from the Open Quantum Materials Database"}, "values": {"unscreened_plasma_energy_of_free_electrons_eV": 2.9, "least_unscreened_plasma_energy_over_polarisations_eV": 2.44, "polarisation_of_plasmon_and_onset": "across c", "lowest_plasmon_eV": 14.69, "interband_onset_eV": null, "reflectance_percent": {"450 nm": 49, "550 nm": 55, "633 nm": 58, "650 nm": 58}, "permittivity_at_633_nm": {"ε1": 0.57, "ε2": 26}, "dip_in_reflectance": {"wavelength_nm": 400, "reflectance_percent": 45}, "interband_ε2": {"0.5 eV": 52, "0.75 eV": 43, "1 eV": 37, "1.25 eV": 34, "1.5 eV": 38, "2 eV": 25, "3 eV": 15, "5 eV": 12}, "colour_CIELAB": {"L*": 79, "a*": 0, "b*": 5, "C*": 5}, "sunlight_absorbed_by_an_opaque_piece_percent": 43, "daylight_through_a_10_nm_film_percent": 20, "width_of_hyperbolic_range_eV": 0.0, "absorption_of_a_small_sphere_in_water_um2_per_um3": {"400 to 700 nm": 13, "700 to 1350 nm": 3.6}, "mean_interband_ε2_from_800_to_2500_nm": 39}, "ground_state": {"method": "r²SCAN", "program": "dft", "energy_above_hull_meV_per_atom": 12, "magnetic_order": "none"}, "notes_on_the_results": {"notes": ["The free electrons' plasma energy is 2.90 eV (3.1 across c and 2.4 along c). The plasmon is given for light polarised across c, where the crystal conducts best. That polarisation's ε₁ first rises through zero at 0.71 eV, but with an ε₂ of 50 that is too damped to count as a plasmon. The lowest zero that is sharp, or has little loss, is the plasmon at 14.69 eV.", "Up to 8 eV, the mean ε₂ of the transitions between bands has a local peak of 21 at 3.8 eV. For light polarised across c, the ε₂ of the transitions between bands is already over 1 at 0.3 eV, the lowest energy that is looked at, so no onset is given. A clear window, in which it stays under 1 just above the plasmon, is looked for only where the plasmon lies under 5 eV.", "At 633 nm, by axis, ε is 1.5 + 26i across c and −1.2 + 27i along c. Depending on the polarisation, it reflects 57% across c and 59% along c, a contrast of 3 points by the unrounded values.", "The absorption of a small sphere of it in water has no strong, clear peak between 0.5 and 5 eV, but rises to 43 μm² per μm³ by 5 eV. The sphere's plasmon needs ε₁ near −3.5 and a small ε₂.", "From 0.3 eV, the lowest energy that is looked at, to 0.70 eV, ε₁ is negative for one polarisation and positive for another, and that is the widest of several such stretches. But to count as hyperbolic it has to be larger in size than ε₂ in both, and no such range is 0.05 eV wide. Within that stretch it comes nearest at 0.33 eV, where ε is −23 + 102i across c and 9.9 + 45i along c."]}, "run_times": {"this_property": ["r²SCAN single point with independent-particle optics (6 atoms, 588 k-points, 147-point k-mesh for the optics, 98 bands, k·p interpolation between the k-points): 47 s on 4 vCPUs (AMD EPYC)."]}}